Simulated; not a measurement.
{"formula": "GeSb2Se4", "space_group": "R3m", "property": "lattice thermal conductivity", "of": {"temperature_K": 300}, "method": {"name": "the phonons' Boltzmann equation with three-phonon, four-phonon and isotope scattering, and wave-like tunnelling between branches, on forces from r²SCAN+rVV10", "program": "The DFT code, phono3py 4.13 and FourPhonon 1.3, with our own scripts for the force constants", "known_error": "In our test of r²SCAN+rVV10 near 300 K on 14 crystals of layers or chains, and none of molecules, it was typically a factor of 1.4 from the measured value, and mostly too high."}, "notes": ["The crystal is taken as perfectly ordered, and any mixing of its elements on one kind of site, as in a solid solution, would usually lower the conductivity, and greatly if their masses differ widely.", "The conductivity is a mean over directions, for the perfect lattice as it is at 0 K, whether or not that survives to this temperature.", "The strongest bonds set the cubic forces' share, which says little of a loosely held atom.", "The carriers' medians are weighted by the heat that each mode carries, and that of the free path needn't be the product of the other two. These medians follow whichever modes still carry the heat, so more scattering can raise them.", "Branches are counted from the lowest at each wavevector.", "The phonons' mesh has 1,521 wavevectors, and a listed mode's share of the heat is that of all its equivalent wavevectors together. The modes nearest Γ also stand for the longer waves that the mesh misses, so their shares, and those of the lowest frequencies, depend on the mesh.", "Tunnelling between branches is in the conductivity, and is left out of the shares of the heat and of the medians.", "The grains' walls are taken to scatter every phonon.", "An element's sites are numbered in the order in which the structure lists them.", "Wavevectors q are in the reciprocal axes of the conventional cell.", "The values leave out spin–orbit coupling.", "The remaining notes are on the crystal's structure and ground state.", "With spin–orbit coupling a gap in r²SCAN+rVV10 is usually too narrow, so it needn't be nearer the real one than the gap without."], "caution": "Some of these results are doubtful; see the notes after them.", "values": {"conductivity_W_per_m_K": 1.3, "conductivity_by_axis_W_per_m_K": {"a": 1.8, "b": 1.8, "c": null}, "isotopically_pure_conductivity_W_per_m_K": 1.3, "conductivity_in_100_nm_grains_W_per_m_K": 1.2, "frequency_below_which_heat_is_carried_in_100_nm_grains_cm-1": {"50%": 52, "90%": 107}, "percent_of_heat_by_the_lowest_three_branches_in_100_nm_grains": 51, "lattice_thermal_diffusivity_mm2_per_s": 0.87, "isochoric_heat_capacity_MJ_per_m3_K": 1.55, "heat_carriers": {"median_free_path_nm": 6.6, "median_speed_km_per_s": 1.6, "median_lifetime_ps": 4.6, "percent_of_heat_capacity_that_carries_half_the_heat": 2.7}, "frequency_below_which_heat_is_carried_cm-1": {"50%": 43, "90%": 99}, "percent_of_heat_by_frequency_cm-1": {"0 to 20": 20, "20 to 40": 26, "40 to 60": 18, "60 to 80": 18, "80 to 100": 7, "100 to 120": 3, "120 to 140": 2, "140 to 160": 2, "over 160": 4}, "percent_of_heat_by_branch": {"1": 19, "2": 18, "3": 20, "4": 7, "5": 8, "6": 6, "7 to 21": 22}, "modes_that_carry_the_most_heat": [{"branch": 3, "at": "q = (0, 1/13, 1/3)", "equivalent_wavevectors": 6, "frequency_cm-1": 27, "speed_km_per_s": 3.3, "lifetime_ps": 17, "percent_of_heat": 3.0}, {"branch": 3, "at": "q = (1/13, 0, 0)", "equivalent_wavevectors": 6, "frequency_cm-1": 27, "speed_km_per_s": 3.4, "lifetime_ps": 13, "percent_of_heat": 2.9}, {"branch": 2, "at": "q = (1/13, 0, 0)", "equivalent_wavevectors": 6, "frequency_cm-1": 16, "speed_km_per_s": 2.2, "lifetime_ps": 26, "percent_of_heat": 2.4}, {"branch": 2, "at": "q = (1/13, 0, 1/3)", "equivalent_wavevectors": 6, "frequency_cm-1": 14, "speed_km_per_s": 1.9, "lifetime_ps": 34, "percent_of_heat": 2.0}, {"branch": 1, "at": "q = (1/13, 0, 0)", "equivalent_wavevectors": 6, "frequency_cm-1": 15, "speed_km_per_s": 2.1, "lifetime_ps": 22, "percent_of_heat": 1.7}, {"branch": 1, "at": "q = (1/13, 0, 1/3)", "equivalent_wavevectors": 6, "frequency_cm-1": 14, "speed_km_per_s": 1.9, "lifetime_ps": 29, "percent_of_heat": 1.6}, {"branch": 3, "at": "q = (0, 0, 1/3)", "equivalent_wavevectors": 2, "frequency_cm-1": 7, "speed_km_per_s": 2.6, "lifetime_ps": 130, "percent_of_heat": 1.6}, {"branch": 2, "at": "q = (0, 1/13, 1/3)", "equivalent_wavevectors": 6, "frequency_cm-1": 17, "speed_km_per_s": 2.1, "lifetime_ps": 21, "percent_of_heat": 1.6}], "heat_capacity_weighted_anharmonic_linewidth_percent_of_frequency": 5.5, "cubic_forces_at_classical_thermal_displacements_percent_of_harmonic": 19, "four_phonon_percent_of_heat_carrying_phonons_scattering": 9, "tunnelling_percent_of_conductivity": 19}, "structure": {"cell": {"a": 3.984, "c": 39.616}, "sites": [["Ge", "3a", 0, 0, 0], ["Sb", "3a", 0, 0, 0.1416], ["Sb", "3a", 0, 0, 0.5708], ["Se", "3a", 0, 0, 0.2777], ["Se", "3a", 0, 0, 0.4358], ["Se", "3a", 0, 0, 0.6987], ["Se", "3a", 0, 0, 0.8572]], "relaxed_in": "r²SCAN+rVV10", "starting_structure": "a calculated one, made by putting other elements into a structure from the Materials Project or the Crystallography Open Database and relaxing it with the learned potential PET-OMat"}, "ground_state": {"method": "r²SCAN+rVV10", "program": "dft", "energy_above_hull_meV_per_atom": 45, "magnetic_order": "none"}, "notes_on_the_results": {"notes": ["The force constants were fitted to the forces in 178 randomly displaced supercells, without the long-range forces of Born charges, which couldn't be calculated.", "The lowest value by direction isn't settled, since much of it is tunnelling between modes, which this method overestimates across weakly bound layers or chains. So only the highest counts as a value.", "The conductivity would be 9% higher without four-phonon scattering, and 1% lower in the relaxation-time approximation.", "Our own correction for the longest sound waves, which phono3py's mesh samples poorly, gives 6% of the conductivity.", "Tunnelling isn't calculated again for the mean values without four-phonon scattering, with one isotope of each element and in grains, but is held at 0.26 W/(m K).", "By the fitted force constants, the lowest optical mode at Γ is 37 cm⁻¹, moving the atoms mostly perpendicular to c, with 39% of its kinetic energy on Se (34% on Se3), 37% on Ge and 24% on Sb (19% on Sb1); and the lowest mode of the waves that double the cell, at q = (0, 0, 3/2), is 17 cm⁻¹, moving the atoms mostly perpendicular to c, with 55% of its kinetic energy on Sb (28% on Sb2 and 27% on Sb1) and 41% on Se (13% on Se1 and 12% on Se4). Under 40 cm⁻¹ the fit can be off by tens of cm⁻¹, and can hide a weak instability.", "At 300 K its phonons are strongly damped. Heat then also shifts their frequencies, which is left out, and can change the value by a third or more.", "A separate calculation of its harmonic spectrum, by frozen waves, found no imaginary mode at its own wavevectors.", "The remaining notes are on the crystal's structure and ground state.", "Another structure of this formula, one from OQMD in space group R-3m, lies 15 meV per atom below the crystal.", "In r²SCAN+rVV10, a gap as narrow as this crystal's is often half the real one, or less."]}, "run_times": {"this_property": ["Drawing of randomly displaced supercells: 2 s on 4 vCPUs (AMD EPYC).", "r²SCAN+rVV10 single point, 182 runs: from 9 s (21 atoms, 18 k-points) to 30 s (35 atoms, 24 k-points) on 16 vCPUs (AMD EPYC), summing to 59 min.", "phono3py and FourPhonon, phonon Boltzmann transport with three-phonon scattering and randomly sampled four-phonon processes, after a fit of force constants to given forces (7 atoms, 1,521 three-phonon q-points): 3.5 min on 16 vCPUs (Intel Xeon).", "Together these used 17 vCPU-hours."]}}